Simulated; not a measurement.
{"formula": "Cu2Au2Si", "space_group": "Fmm2", "property": "optical response and colour of a metal", "method": {"name": "r²SCAN", "program": "dft", "known_error": "In our tests on 21 metals, its reflectance near 633 nm missed the measured one by 4 percentage points in the median, but by 19 to 28 in copper, TiN and AuAl₂, and in an earlier test by 38 in VN."}, "notes": ["The spectrum is that of independent particles, without local fields or spin–orbit coupling. The free electrons' damping isn't calculated, but taken as 0.1 eV. The transitions between bands are smeared by 0.1 eV, and their lifetimes, which would smooth peaks and dips, are left out.", "A reflectance is a flat surface's at normal incidence, and the colour is that of its mirror reflection in daylight. They and ε are means over polarisations. The film is free-standing and has that mean ε, and the sunlight is AM1.5G. The sphere is far smaller than the wavelength, and a value for a range is a mean over photon energy. The dip is the lowest clear local minimum from 390 to 750 nm, and its place is only rough.", "r²SCAN puts the filled d bands of Cu and Au too high, so any transitions from them begin too low, in a true metal by some tenths of an eV.", "The lowest plasmon is taken as the first energy at which ε₁ rises through zero with an ε₂ under 2, or under 5 if that zero is sharp. The strongest peak of energy loss can lie far higher. Over 8 eV ε₁ often grazes zero, so the plasmon can be many eV wide, and another zero could have counted. Its energy hasn't been tested against measurement."], "values": {"unscreened_plasma_energy_of_free_electrons_eV": 3.85, "least_unscreened_plasma_energy_over_polarisations_eV": 3.34, "polarisation_of_plasmon_and_onset": "along c", "lowest_plasmon_eV": 13.03, "interband_onset_eV": null, "reflectance_percent": {"450 nm": 55, "550 nm": 60, "633 nm": 59, "650 nm": 59}, "permittivity_at_633_nm": {"ε1": 0.28, "ε2": 31}, "dip_in_reflectance": {"wavelength_nm": 440, "reflectance_percent": 55}, "interband_ε2": {"0.5 eV": 17, "0.75 eV": 18, "1 eV": 31, "1.25 eV": 34, "1.5 eV": 32, "2 eV": 30, "3 eV": 18, "5 eV": 5.9}, "colour_CIELAB": {"L*": 82, "a*": -2, "b*": 3, "C*": 4}, "sunlight_absorbed_by_an_opaque_piece_percent": 42, "daylight_through_a_10_nm_film_percent": 17, "width_of_hyperbolic_range_eV": 0.0, "absorption_of_a_small_sphere_in_water_um2_per_um3": {"400 to 700 nm": 12, "700 to 1350 nm": 3.6}, "mean_interband_ε2_from_800_to_2500_nm": 27}, "structure": {"cell": {"a": 7.191, "b": 7.678, "c": 5.58}, "sites": [["Cu", "8d", 0.1959, 0, 0], ["Au", "8c", 0, 0.197, 0.318], ["Si", "4a", 0, 0, 0.6671]], "relaxed_in": "r²SCAN", "starting_structure": "a calculated one from the Alexandria database"}, "ground_state": {"method": "r²SCAN", "program": "dft", "energy_above_hull_meV_per_atom": 58, "magnetic_order": "none"}, "notes_on_the_results": {"notes": ["The free electrons' plasma energy is 3.85 eV (3.3 along a, 4.0 along b and 4.1 along c). The plasmon is given for light polarised along c, where the crystal conducts best. That polarisation's ε₁ first rises through zero at 0.61 eV, but with an ε₂ of 21 that is too damped to count as a plasmon. The lowest zero that is sharp, or has little loss, is the plasmon at 13.03 eV.", "Up to 8 eV, the mean ε₂ of the transitions between bands has a local peak of 34 at 1.2 eV. For light polarised along c, the ε₂ of the transitions between bands is already over 1 at 0.3 eV, the lowest energy that is looked at, so no onset is given. A clear window, in which it stays under 1 just above the plasmon, is looked for only where the plasmon lies under 5 eV.", "At 633 nm, by axis, ε is 9.8 + 20i along a, −4.2 + 43i along b and −4.8 + 30i along c. Depending on the polarisation, it reflects 49% along a, 67% along b and 63% along c, a contrast of 18 points.", "The absorption of a small sphere of it in water has no strong, clear peak between 0.5 and 5 eV, but rises to 81 μm² per μm³ by 5 eV. The sphere's plasmon needs ε₁ near −3.5 and a small ε₂.", "From 7.15 eV to 7.90 eV, ε₁ is negative for one polarisation and positive for another, and that is the widest of several such stretches. But to count as hyperbolic it has to be larger in size than ε₂ in both, and no such range is 0.05 eV wide. Within that stretch it comes nearest at 7.48 eV, where ε is 0.36 + 3.8i along a, −1.4 + 4.0i along b and −0.90 + 4.4i along c."]}, "run_times": {"this_property": ["r²SCAN single point with independent-particle optics (5 atoms, 720 k-points, 180-point k-mesh for the optics, 66 bands, k·p interpolation between the k-points): 52 s on 4 vCPUs (AMD EPYC)."]}}